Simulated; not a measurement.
{"material": "K on AlGaSb₂(110)", "family": "semiconductors under one contact", "design": {"semiconductor": "AlGaSb2", "face": "(110)", "contact": "K"}, "name": "K on AlGaSb₂(110)", "semiconductor": "AlGaSb2", "semiconductor_face": "(110)", "contact": "K", "contact_structure": "bcc", "contact_space_group": "Im-3m", "spin": "none, so any magnetic order is left out", "terminating_element": null, "segregated_element": null, "method": "Periodic cells of alternating semiconductor and contact, each with two interfaces and its own orientation of the contact, which takes the strain. The learned potential PET-MAD chose each cell's endings and arrangement. Our DFT code then relaxed all but the semiconductor's middle in r²SCAN (PAW, 480 eV). A barrier joins r²SCAN's Fermi level to the bulk's HSE06 band edges through the electrostatic potential in that middle, with spin–orbit coupling in the valence edge. It and the interface energy are means of the cell's two interfaces. The interface energy is against the bulk semiconductor and the strained contact, whose strain energy is the learned potential's, at the chemical potentials given, which are in the middle of any range that is left free, and against the pure element for any added atoms. That with no reservoir has each cell at the potentials that favour it least, of those that the two crystals allow with the difference between the two mixed elements held as given. A relaxation has settled once its forces are under 0.12 eV/Å and the next step promises under 0.03 eV, or once they are under 0.35 eV/Å and two steps have gained under 0.03 eV.", "check_against_measurements": {"summary": "The calculated electron barriers were compared with 84 published values, for cleanly laid metals and a few silicides on 16 semiconductors, and their difference between two semiconductors under one contact was 0.42 eV off (root mean square), or 0.38 eV without two partly finished cases. Diamond, SiC, GaN and ZnO were then set aside, as their barriers had been 0.6 to 1.2 eV off in separate checks of changing the contact, and on the other eleven it was 0.30 eV off, against 0.58 eV for predicting none, with barriers that were 0.16 eV too low on average, and nearly 0.4 eV on ZnS, ZnTe and CdTe. The difference between two contacts on one III–V crystal was worse than predicting none, and so was that between two nitrides or other such compounds on Si or Ge. On Ge, counting a later comparison, six of the seven contacts that were calculated under 0.35 eV measure 0.49 to 0.60. The ordered alloys, InAs, GaSb, AlSb, AlP, BP, BAs, BeTe, CdSe, the polar faces of CdS, compound contacts on any of these but Si and Ge, hole barriers, interface energies and the effect of changing the face are unchecked.", "properties": {"electron barrier": {"bar": "missed, with an error in a change of 0.42 eV, against a bar of 0.40 and 1.50 for predicting no change, once two partly finished cases are counted", "least_change_taken_as_resolved": "0.45 eV"}}, "failed": {"a barrier's change between two contacts on one III–V crystal": "an error in a change of 0.22 eV, against a bar of 0.40 and 0.17 for predicting no change", "a barrier's change between two nitrides or other such compounds on Si or Ge": "an error in a change of 0.36 eV, against a bar of 0.40 and 0.26 for predicting no change"}}, "notes": ["every interface is clean and at 0 K; the search lets the outer 3 to 4 Å of each crystal mix, which for a reactive metal can take up most or all of the contact, as that may be only 11 Å thick", "the search is short and can miss the lowest arrangement, and the barriers have no image lowering or band bending", "the k-mesh is shifted to leave out the zone's centre, so states at a band's very edge aren't sampled; a negative barrier means that the Fermi level lies in the band, and its size is rough", "VASP supplied the band edges' small steps from the k-mesh to the true extrema, and the spin–orbit shift", "the two mixed elements' chemical potentials differ as the energies of formation of AlSb and GaSb do, or as nearly as the contact allows", "AlGaSb₂ is an ordered crystal, which stands for the alloy with equal parts", "a parent compound's calculated gap is 0.2 to 0.4 eV too narrow, so this crystal's is probably narrower than the real alloy's"], "caution": "Some of these results are doubtful; see the notes after them.", "electron_barrier_eV": 0.24, "hole_barrier_eV": 0.61, "hse06_band_gap_eV": 0.85, "interface_energy_J_per_m2": -0.62, "interface_energy_with_no_reservoir_J_per_m2": -0.48, "values_are": "means over the cells", "cells_without_a_result": 0, "barrier_standard_error_eV": 0.14, "barrier_standard_error_is": "from the 0.14 eV by which such a contact's cells usually scatter", "chemical_potentials_against_the_elements_eV": {"Al": -0.3, "Ga": -0.23, "Sb": -0.23, "K": 0.0}, "cells": [{"contact_face": "(110)", "contact_strains_percent": [-0.1, -0.3], "area_angstrom2": 80.4, "formula": "Al18Ga16K17Sb40", "electron_barrier_eV": 0.24, "hole_barrier_eV": 0.61, "interface_energy_J_per_m2": -0.62, "rough_electron_barriers_at_the_semiconductors_upper_and_lower_faces_from_the_field_in_its_middle_eV": [0.37, 0.11], "depth_of_the_deepest_atom_whose_bonding_differs_from_the_bulks_angstrom": 4.3, "k_mesh": [4, 4, 1], "largest_force_eV_per_angstrom": 0.096, "relaxation_settled": true, "thickest_mixed_layer_angstrom": 4.2, "contact_atoms": 17, "contact_atoms_over_3.6_angstrom_from_the_semiconductors": 2, "structure_from_the_learned_potential": {"lattice_angstrom": [[4.358, 6.152, 0.0], [-8.716, 6.152, 0.0], [-0.982, 1.703, 37.191]], "species": ["Sb", "Sb", "K", "K", "Sb", "K", "K", "K", "Al", "Sb", "Sb", "Sb", "Al", "Al", "Sb", "Ga", "Ga", "Sb", "Sb", "Ga", "Sb", "Al", "Sb", "Al", "Sb", "Al", "Ga", "Sb", "Ga", "Sb", "Ga", "Sb", "Sb", "Al", "Sb", "Al", "Sb", "Al", "Ga", "Sb", "Ga", "Sb", "Ga", "Sb", "Sb", "Al", "Sb", "Al", "Sb", "Al", "Ga", "Sb", "Ga", "Sb", "Ga", "Sb", "Al", "Sb", "Sb", "Al", "Sb", "Al", "Ga", "Sb", "Sb", "Ga", "Sb", "Ga", "Al", "Al", "Sb", "Al", "Sb", "Sb", "Sb", "K", "Ga", "K", "K", "K", "Sb", "Sb", "Sb", "K", "K", "K", "K", "K", "K", "K", "K"], "cartesian_positions_angstrom": [[-5.592, 8.146, -14.204], [-2.794, 7.92, -15.237], [-3.935, 4.995, -13.7], [-7.74, 7.628, -11.254], [-1.994, 2.247, -12.701], [2.107, 4.982, -12.481], [-0.801, 7.605, -11.723], [-4.239, 7.813, -11.026], [-2.157, 3.04, -10.134], [-4.356, 4.651, -10.017], [-0.072, 4.743, -9.908], [-4.354, 10.937, -9.835], [-2.153, 9.788, -8.969], [2.115, 3.76, -8.884], [-2.211, 1.67, -7.759], [-4.33, 6.05, -7.685], [0.119, 6.122, -7.626], [-2.141, 7.59, -7.598], [-6.503, 7.632, -7.612], [4.267, 6.264, -7.542], [-4.358, 4.62, -5.448], [-2.179, 9.228, -5.448], [-4.358, 10.772, -5.448], [2.179, 3.076, -5.448], [0.0, 4.62, -5.448], [-2.179, 3.076, -5.448], [-4.358, 6.152, -3.269], [-2.179, 7.684, -3.269], [4.358, 6.152, -3.269], [-6.537, 7.684, -3.269], [0.0, 6.152, -3.269], [2.179, 7.684, -3.269], [-4.358, 4.62, -1.09], [-2.179, 9.228, -1.09], [-4.358, 10.772, -1.09], [2.179, 3.076, -1.09], [0.0, 4.62, -1.09], [-2.179, 3.076, -1.09], [-4.358, 6.152, 1.09], [-2.179, 7.684, 1.09], [4.358, 6.152, 1.09], [-6.537, 7.684, 1.09], [0.0, 6.152, 1.09], [2.179, 7.684, 1.09], [-4.358, 4.62, 3.269], [-2.179, 9.228, 3.269], [-4.358, 10.772, 3.269], [2.179, 3.076, 3.269], [0.0, 4.62, 3.269], [-2.179, 3.076, 3.269], [-4.358, 6.152, 5.448], [-2.179, 7.684, 5.448], [4.358, 6.152, 5.448], [-6.537, 7.684, 5.448], [0.0, 6.152, 5.448], [2.179, 7.684, 5.448], [-2.142, 9.283, 7.571], [-0.025, 4.579, 7.622], [-4.32, 4.651, 7.623], [-6.574, 9.218, 7.625], [-4.379, 10.744, 7.636], [-2.188, 3.018, 7.663], [-4.355, 6.382, 9.644], [-2.059, 7.713, 9.708], [2.14, 7.592, 9.87], [-0.023, 6.001, 9.867], [-6.632, 7.705, 9.826], [-4.334, 12.135, 9.911], [-1.777, 9.372, 11.747], [-2.488, 3.388, 11.751], [-4.386, 5.166, 11.954], [2.16, 3.094, 12.016], [-0.074, 4.643, 12.225], [-4.225, 10.56, 12.156], [0.015, 8.136, 13.585], [-3.329, 7.623, 14.035], [-6.631, 8.326, 14.423], [3.632, 7.378, 13.155], [-6.433, 4.998, 14.908], [-2.087, 4.389, 15.305], [-0.514, 8.362, 16.426], [0.422, 1.852, 16.508], [-5.339, 8.33, 16.683], [-7.386, 4.897, 18.461], [1.68, 5.417, 15.451], [-2.304, 1.877, 18.688], [-2.943, 7.035, 18.751], [-0.144, 0.602, 22.773], [-0.916, 4.98, 21.98], [-4.845, 3.232, 21.659], [-6.63, 9.332, 19.665]]}, "structure_relaxed_in_r2scan": {"lattice_angstrom": [[4.358, 6.152, 0.0], [-8.716, 6.152, 0.0], [-0.982, 1.714, 37.246]], "species": ["Sb", "Sb", "K", "K", "Sb", "K", "K", "K", "Al", "Sb", "Sb", "Sb", "Al", "Al", "Sb", "Ga", "Ga", "Sb", "Sb", "Ga", "Sb", "Al", "Sb", "Al", "Sb", "Al", "Ga", "Sb", "Ga", "Sb", "Ga", "Sb", "Sb", "Al", "Sb", "Al", "Sb", "Al", "Ga", "Sb", "Ga", "Sb", "Ga", "Sb", "Sb", "Al", "Sb", "Al", "Sb", "Al", "Ga", "Sb", "Ga", "Sb", "Ga", "Sb", "Al", "Sb", "Sb", "Al", "Sb", "Al", "Ga", "Sb", "Sb", "Ga", "Sb", "Ga", "Al", "Al", "Sb", "Al", "Sb", "Sb", "Sb", "K", "Ga", "K", "K", "K", "Sb", "Sb", "Sb", "K", "K", "K", "K", "K", "K", "K", "K"], "cartesian_positions_angstrom": [[-5.592, 8.119, -14.176], [-2.81, 7.945, -15.248], [-3.908, 5.016, -13.705], [-7.707, 7.65, -11.204], [-1.969, 2.262, -12.645], [2.098, 5.003, -12.482], [-0.802, 7.657, -11.713], [-4.178, 7.824, -11.017], [-2.179, 3.032, -10.093], [-4.355, 4.642, -10.002], [-0.119, 4.73, -9.933], [-4.381, 10.931, -9.811], [-2.162, 9.875, -8.857], [2.072, 3.866, -8.757], [-2.208, 1.627, -7.727], [-4.345, 6.048, -7.688], [0.124, 6.084, -7.648], [-2.136, 7.584, -7.583], [-6.506, 7.629, -7.602], [4.285, 6.24, -7.557], [-4.358, 4.62, -5.448], [-2.179, 9.228, -5.448], [-4.358, 10.772, -5.448], [2.179, 3.076, -5.448], [0.0, 4.62, -5.448], [-2.179, 3.076, -5.448], [-4.358, 6.152, -3.269], [-2.179, 7.684, -3.269], [4.358, 6.152, -3.269], [-6.537, 7.684, -3.269], [0.0, 6.152, -3.269], [2.179, 7.684, -3.269], [-4.358, 4.62, -1.09], [-2.179, 9.228, -1.09], [-4.358, 10.772, -1.09], [2.179, 3.076, -1.09], [0.0, 4.62, -1.09], [-2.179, 3.076, -1.09], [-4.358, 6.152, 1.09], [-2.179, 7.684, 1.09], [4.358, 6.152, 1.09], [-6.537, 7.684, 1.09], [0.0, 6.152, 1.09], [2.179, 7.684, 1.09], [-4.358, 4.62, 3.269], [-2.179, 9.228, 3.269], [-4.358, 10.772, 3.269], [2.179, 3.076, 3.269], [0.0, 4.62, 3.269], [-2.179, 3.076, 3.269], [-4.358, 6.152, 5.448], [-2.179, 7.684, 5.448], [4.358, 6.152, 5.448], [-6.537, 7.684, 5.448], [0.0, 6.152, 5.448], [2.179, 7.684, 5.448], [-2.124, 9.286, 7.576], [-0.039, 4.598, 7.62], [-4.306, 4.662, 7.618], [-6.59, 9.244, 7.605], [-4.374, 10.75, 7.632], [-2.184, 3.009, 7.675], [-4.333, 6.403, 9.624], [-2.027, 7.714, 9.698], [2.128, 7.593, 9.894], [-0.017, 5.975, 9.896], [-6.627, 7.689, 9.755], [-4.338, 12.142, 9.902], [-1.69, 9.362, 11.754], [-2.55, 3.359, 11.817], [-4.372, 5.228, 11.916], [2.175, 3.064, 11.933], [-0.096, 4.548, 12.208], [-4.19, 10.523, 12.114], [0.057, 8.043, 13.6], [-3.296, 7.63, 14.093], [-6.637, 8.358, 14.385], [3.572, 7.292, 13.169], [-6.42, 5.024, 14.865], [-2.125, 4.358, 15.324], [-0.528, 8.449, 16.438], [0.406, 1.825, 16.464], [-5.382, 8.385, 16.688], [-7.28, 4.936, 18.442], [1.52, 5.419, 15.571], [-2.312, 1.924, 18.692], [-2.878, 7.075, 18.799], [-0.16, 0.645, 22.807], [-0.932, 4.936, 22.011], [-4.83, 3.237, 21.727], [-6.636, 9.449, 19.705]]}}], "notes_on_the_results": {"notes": ["in cell 1 the two interfaces together are rich in the semiconductor's anions, as the search could choose among a face's endings and add atoms; a real contact with fewer to draw on could have another barrier", "at electron barriers under 0.15 eV the Fermi level is inside r²SCAN's own conduction band, whose electrons may hold the barrier up", "in its cell the two crystals have mixed, so the interface isn't abrupt: the barrier there is that of the mixed layer found, and not of the contact's own crystal and face, and the interface energy includes the heat of that reaction, as far as this thin cell and short search let it go", "the search could add or remove atoms at the chemical potentials given, as if from a reservoir, and the interface energy includes what that gained; had the two crystals been their only source, with pure elements left over or the alloy's proportions shifted, the same cells would give −0.48 J/m², or less if those elements reacted in turn", "in cell 1 the thin contact has sheared, changed its structure or lost its order, as most atoms in its middle have left its crystal's sites, and the interface energy includes what that gained"]}, "run_times": ["structure search with the learned potential PET-MAD (91 atoms): 470 s on 16 vCPUs (AMD EPYC).", "r²SCAN relaxation in our DFT code (91 atoms): 172 s on 16 vCPUs (Intel Xeon).", "r²SCAN single point in our DFT code (91 atoms): 385 s on 16 vCPUs (AMD EPYC)."]}